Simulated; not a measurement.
{"formula": "FePd12Ag3", "space_group": "P4/mmm", "property": "Bader charges", "method": {"name": "r²SCAN, with Bader's analysis of the density", "program": "our DFT code", "known_error": "In our tests on over 100 crystals, our DFT code's and VASP's mean charges of an element differed by 0.01 e in the median, and by about 0.3 e at most, in perchlorates, where our DFT code's match a calculation with all the electrons."}, "notes": ["Sites are numbered by element in the order of the structure's list, and are given only where an element's atoms differ by 0.05 e or more.", "A Bader charge is not an oxidation state: in a salt it's usually smaller, and in an alloy it also counts how the atoms share the space.", "Our own script averages the atoms' charges, and gives any maximum of the density on a bond between two like atoms of a non-metal or metalloid to those atoms.", "Electrons between the atoms, as in an electride, count as an atom's unless the density has a maximum there.", "The remaining notes are on the crystal's structure and ground state.", "r²SCAN puts the magnetic metals Cr, Fe and Co too low in energy beside many of their compounds, so one that has been made can seem unstable, most of all where that element is among its competing phases.", "r²SCAN can give a metal moments that are too large, or that the real one lacks, and can choose the wrong order."], "structure": {"cell": {"a": 3.939, "c": 15.65}, "sites": [["Fe", "1a", 0, 0, 0], ["Pd", "1c", 0.5, 0.5, 0], ["Pd", "1d", 0.5, 0.5, 0.5], ["Pd", "2h", 0.5, 0.5, 0.2456], ["Pd", "4i", 0, 0.5, 0.1174], ["Pd", "4i", 0, 0.5, 0.3732], ["Ag", "1b", 0, 0, 0.5], ["Ag", "2g", 0, 0, 0.246]], "relaxed_in": "r²SCAN", "starting_structure": "a calculated one from the Alexandria database"}, "values": {"mean_charges_e": {"Fe": 0.88, "Pd": -0.11, "Ag": 0.16}, "charges_of_unlike_sites_e": {"Pd1": -0.2, "Pd2": -0.06, "Pd3": -0.08, "Pd4": -0.18, "Pd5": -0.06}, "mean_basin_volumes_Å3": {"Fe": 10.6, "Pd": 15.6, "Ag": 14.9}}, "ground_state": {"method": "r²SCAN", "program": "our DFT code", "energy_above_hull_meV_per_atom": 23, "magnetic_order": "ferromagnetic"}, "run_times": {"this_property": ["Our DFT code, r²SCAN single point with Bader charges (16 atoms, 1,152 k-points, spin-polarised): 2.1 min on 16 vCPUs (Intel Xeon)."]}}